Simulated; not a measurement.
{"formula": "Ne", "space_group": "Fm-3m", "property": "orbital make-up of the electronic states", "method": {"name": "r²SCAN+rVV10, with Löwdin's projections of the states", "program": "our DFT code", "known_error": "In our tests on 61 crystals, our DFT code and VASP agreed within 0.05 eV on a centre and 1 point on a share nine times in ten, but another choice of orbitals often changes a share by 10 to 60% of itself, and typically moves a centre by 0.1 eV, or by 0.3 for an early metal's d and 0.7 for a metal's p."}, "notes": ["Our DFT code projects the states on free atoms' orbitals, made orthogonal by Löwdin's method, and our own script averages over energy, so counts and shares are approximate.", "A shell's centre is the mean energy of the middle 80% of its filled states, over all its element's atoms, and its marks are the means around their 10% and 90% points. Its count includes its share of the bonds, so a formally empty shell has one too.", "Energies are from the valence-band top, and states are counted down to −17 eV. A shell may have gaps between its marks, so its centre is a mean and needn't be a level. Weight in a distant band can pull a mark far out, and the centre too.", "The shares of the highest filled and the lowest empty state are means over any states that are degenerate with them. Those within 0.3 eV can differ, since a flatter band nearby can outweigh that state.", "The remaining notes are on the crystal's structure and ground state.", "In a crystal of molecules, the gap in r²SCAN+rVV10 was typically 35 to 45% narrower than by G₀W₀ in our tests."], "caution": "Some of these results are doubtful; see the notes after them.", "values": {"filled_shells": {"Ne 2p": {"electrons_per_atom": 6.0, "centre_eV": -0.48, "lower_mark_eV": -1.0, "upper_mark_eV": -0.1}}, "shares_within_0.3_eV_of_the_valence_band_top_percent": {"Ne 2p": 100}, "shares_within_0.3_eV_of_the_conduction_band_bottom_percent": {"the rest": 100}, "shares_of_the_highest_filled_state_percent": {"Ne 2p": 100}, "shares_of_the_lowest_empty_state_percent": {"the rest": 100}}, "structure": {"cell": {"a": 4.025}, "sites": [["Ne", "4a", 0, 0, 0]], "relaxed_in": "r²SCAN+rVV10", "starting_structure": "a measured one from the Crystallography Open Database"}, "ground_state": {"method": "r²SCAN+rVV10", "program": "our DFT code", "energy_above_hull_meV_per_atom": 0, "magnetic_order": "none"}, "notes_on_the_results": {"notes": ["The rest of the states lies in shells that aren't named, such as most elements' outer s, or in no orbital, as between the atoms. At the conduction-band bottom it is so large that the named shells are a poor description.", "The remaining notes are on the crystal's structure and ground state.", "Its volume ends 26% smaller and its cell's a ends 10% shorter than in the measured structure from which it began. The calculation leaves out thermal and zero-point expansion."]}, "run_times": {"this_property": ["Our DFT code, r²SCAN+rVV10 single point with density of states (1 atom, 11×11×11 k-mesh, 24×24×24 k-mesh for the density of states): 3 s on 4 vCPUs (Intel Xeon)."]}}